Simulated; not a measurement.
{"formula": "Bi2AlS4Cl", "space_group": "C2/m", "property": "orbital make-up of the electronic states", "method": {"name": "r²SCAN+rVV10, with Löwdin's projections of the states", "program": "our DFT code", "known_error": "In our tests on 61 crystals, our DFT code and VASP agreed within 0.05 eV on a centre and 1 point on a share nine times in ten, but another choice of orbitals often changes a share by 10 to 60% of itself, and typically moves a centre by 0.1 eV, or by 0.3 for an early metal's d and 0.7 for a metal's p."}, "notes": ["Our DFT code projects the states on free atoms' orbitals, made orthogonal by Löwdin's method, and our own script averages over energy, so counts and shares are approximate.", "A shell's centre is the mean energy of the middle 80% of its filled states, over all its element's atoms, and its marks are the means around their 10% and 90% points. Its count includes its share of the bonds, so a formally empty shell has one too.", "Energies are from the valence-band top, and states are counted down to −17 eV. A shell may have gaps between its marks, so its centre is a mean and needn't be a level. Weight in a distant band can pull a mark far out, and the centre too.", "The shares of the highest filled and the lowest empty state are means over any states that are degenerate with them. Those within 0.3 eV can differ, since a flatter band nearby can outweigh that state.", "The rest of the states lies in shells that aren't named, such as most elements' outer s, or in no orbital, as between the atoms.", "These states are calculated without spin–orbit coupling, which would split Bi 6p.", "The remaining notes are on the crystal's structure and ground state.", "Without spin–orbit coupling, the gap in r²SCAN+rVV10 of a compound of Pb, Bi or Po can be far wider than the real one, as it is in PbTe and Bi₂Te₃.", "With spin–orbit coupling a gap in r²SCAN+rVV10 is usually too narrow, so it needn't be nearer the real one than the gap without."], "values": {"filled_shells": {"Bi 6s": {"electrons_per_atom": 1.9, "centre_eV": -9.76, "lower_mark_eV": -13.7, "upper_mark_eV": -3.1}, "Bi 6p": {"electrons_per_atom": 2.1, "centre_eV": null, "lower_mark_eV": null, "upper_mark_eV": -1.4}, "Al 3p": {"electrons_per_atom": 1.7, "centre_eV": null, "lower_mark_eV": null, "upper_mark_eV": -1.9}, "S 3p": {"electrons_per_atom": 4.6, "centre_eV": -2.38, "lower_mark_eV": -5.2, "upper_mark_eV": -0.7}, "Cl 3p": {"electrons_per_atom": 5.5, "centre_eV": -2.32, "lower_mark_eV": -4.2, "upper_mark_eV": -1.0}}, "shares_within_0.3_eV_of_the_valence_band_top_percent": {"S 3p": 74, "Cl 3p": 10, "Bi 6s": 8, "Bi 6p": 5, "Al 3p": 1, "the rest": 2}, "shares_within_0.3_eV_of_the_conduction_band_bottom_percent": {"Bi 6p": 50, "S 3p": 18, "Al 3p": 4, "Cl 3p": 1, "Bi 6s": 1, "the rest": 26}, "shares_of_the_highest_filled_state_percent": {"S 3p": 71, "Cl 3p": 10, "Bi 6s": 9, "Bi 6p": 8, "Al 3p": 1, "the rest": 1}, "shares_of_the_lowest_empty_state_percent": {"Bi 6p": 47, "S 3p": 14, "Al 3p": 2, "Cl 3p": 1, "Bi 6s": 1, "the rest": 34}}, "structure": {"cell": {"a": 12.04, "b": 3.769, "c": 8.849, "beta": 117.28}, "sites": [["Bi", "4i", 0.2042, 0, 0.7397], ["Al", "2a", 0, 0, 0], ["S", "4i", 0.153, 0, 0.2928], ["S", "4i", 0.3883, 0, 0.0568], ["Cl", "2d", 0, 0.5, 0.5]], "relaxed_in": "r²SCAN+rVV10", "starting_structure": "a calculated one, made by putting other elements into a structure from the Materials Project or the Crystallography Open Database and relaxing it with the learned potential PET-OMat"}, "ground_state": {"method": "r²SCAN+rVV10", "program": "our DFT code", "energy_above_hull_meV_per_atom": 11, "magnetic_order": "none"}, "notes_on_the_results": {"notes": ["Part of Bi 6p lies far down, among the s bands, which pull its lower mark down to −12.2 eV, and can pull its centre too, which comes out at −4.14 eV, so neither is given as a value.", "Part of Al 3p lies far down, among the s bands, which pull its lower mark down to −13.6 eV, and can pull its centre too, which comes out at −7.06 eV, so neither is given as a value."]}, "run_times": {"this_property": ["Our DFT code, r²SCAN+rVV10 single point with density of states (8 atoms, 7×7×7 k-mesh, 16×16×16 k-mesh for the density of states): 59 s on 16 vCPUs (Intel Xeon)."]}}